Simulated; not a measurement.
{"formula": "YSc2AlS6", "space_group": "R3", "property": "spin–orbit splittings at the band edges", "method": {"name": "r²SCAN with spin–orbit coupling", "program": "dft", "known_error": "In our tests on 11 semiconductors with no atom heavier than tellurium, r²SCAN's split-off energies were typically 5% under the measured ones (in Carrier and Wei, arXiv:cond-mat/0403409), while its gaps are usually too narrow, and its spin splittings have had only one test against measurement (Sakano et al., arXiv:1205.3005)."}, "notes": ["The bands, and so the gap, were made self-consistent with spin–orbit coupling, with no atom moved.", "Coordinates of k are in the reciprocal axes of the conventional cell.", "The remaining notes are on the crystal's structure and ground state.", "The gap in r²SCAN is typically 20 to 30% too narrow, by our tests."], "values": {"r²SCAN_gap_without_the_coupling_eV": 2.14, "r²SCAN_gap_with_the_coupling_eV": 2.12, "valence_top_at": "Γ", "conduction_bottom_at": "zone-boundary point k = (0, 0.5, 1)", "valence_split_off_energy_eV": 0.092, "valence_spin_splitting_meV": 0, "valence_spin_splitting_coefficient_α_eV_Å": 0.11, "conduction_spin_splitting_meV": 0, "conduction_spin_splitting_coefficient_α_eV_Å": "under 0.05"}, "structure": {"cell": {"a": 6.472, "c": 17.521}, "sites": [["Y", "3a", 0, 0, 0], ["Sc", "3a", 0, 0, 0.1977], ["Sc", "3a", 0, 0, 0.7024], ["Al", "3a", 0, 0, 0.5072], ["S", "9b", 0.0039, 0.3521, 0.7724], ["S", "9b", 0.0508, 0.6833, 0.2653]], "relaxed_in": "r²SCAN", "starting_structure": "a calculated one from the Alexandria database"}, "ground_state": {"method": "r²SCAN", "program": "dft", "energy_above_hull_meV_per_atom": 88, "magnetic_order": "none"}, "notes_on_the_results": {"notes": ["Without the coupling, the valence edge at Γ has three levels within 95 meV. With it, the second pair of levels there lies 78 meV lower than the first, and the third 153 meV lower. That fits one threefold level which the crystal field has split, with a split-off energy of 92 meV, though the levels' orbitals weren't examined.", "Without the coupling, the conduction edge isn't a threefold level that lies clear of the other bands, so it gets no split-off energy.", "Spins at the valence edge: the band's two branches lie within 1 meV of each other. Near Γ they part by 2αk, with a linear coefficient α of 0.11 eV Å across [0 0 1] and under 0.05 along it. The spins point towards the point or away from it, in a radial pattern, one way where k lies along [0 0 1] and the other way where it lies across that. Their component along any one axis makes up at most 47% of their squared length, with each direction of k weighted by its splitting squared. Rashba's pattern makes up 2% of the spins' squared length, with the same weights.", "Spins at the conduction edge: the band's two branches lie within 1 meV of each other. Near the zone-boundary point k = (0, 0.5, 1) they have no splitting that is linear in k, or one with a coefficient under 0.05 eV Å. The fit gives about 0.013, which is too small to be resolved here."]}, "run_times": {"this_property": ["r²SCAN+SOC single point with band energies (10 atoms, 50 k-points, with a search for the band edges over many further k-points): 17 s on 16 vCPUs (AMD EPYC)."]}}